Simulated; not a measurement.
{"molecule": "Ni(C2H4)", "what": "The cross section and rate for the ionisation of (ethylene)nickel by electrons, with its polarisability, in the gas", "formula": "C2H4Ni", "ligands": {"C2H4": "ethylene"}, "about": "Each species is calculated as one molecule in vacuum, in its lowest form found. Molecules are chosen to fill series, and some have never been made.", "series": ["The ions of M(C2H4), in the gas", "The ions of NiL (L neutral), in the gas", "The ions of Ni(C2H4)(CO)ₙ, in the gas"], "method": {"structure": "The lowest form found of the neutral, a singlet, from starts that the learned potential OrbMol-v2 proposed. It was relaxed in ωB97X-D3(BJ), in PySCF.", "cross_section": "The binary-encounter-Bethe (BEB) model of Kim and Rudd (Phys. Rev. A 50, 3954), a formula with no fitted constant, on the binding and kinetic energies of Hartree–Fock orbitals from PySCF 2.15.1. Those are in def2-TZVP. The level with the largest share (49%) of the orbital that ωB97X-D3(BJ)'s ion lacks is moved to ωB97M-V's vertical ionisation energy, as is any that lies above that, and the others keep Hartree–Fock's energies, which are often too deep. The rates depend strongly on those levels, so they're rougher than the peak. It's the total over all the ions that a collision gives, but leaves out excitation followed by autoionisation. Orbitals of like energies are listed together. Atoms beyond Ne have that basis uncontracted, and SBKJC core potentials, after Huo and Kim (Chem. Phys. Lett. 319, 576). Ionisation from those cores is left out.", "on_G₀W₀'s_levels": "The same sum, on ωB97X-D3(BJ)'s orbitals in that basis, with their binding energies from PySCF's G₀W₀ (density-fitted, by analytic continuation), and with no level moved. Each estimates a band of the photoelectron spectrum, without spin–orbit coupling, though beyond about 20 eV a real band often breaks up into satellites. Levels that DFT puts deeper than 40 eV only keep DFT's energies, and are marked so. A level's make-up is Löwdin's, in the free atoms' orbitals.", "dipole_and_polarisability": "ωB97M-V without its VV10 term, in PySCF, with all electrons in x2c-TZVPPall and diffuse functions. The polarisability is the electronic part alone, from the dipole in small static fields."}, "checks_against_measurements": ["On 1 measured peak cross section of a transition metal's compound, BEB on Hartree–Fock's levels is off by 0.30 Å² (2.0%), but that is too few to judge. BEB on G₀W₀'s levels is off by 9.7%.", "The rates, and the cross sections away from the peak, aren't checked.", "On 23 measured first photoelectron bands of transition metals' compounds (mostly closed shells), G₀W₀ is off by a mean of 0.25 eV (2.6%) and at most 0.7 eV, which passes the limit of 5% that was set beforehand. Their deeper levels aren't checked.", "On 16 measured polarisabilities (of hydrides, halides, three metallocenes and OsO4), ωB97M-V is off by a mean of 0.31 Å³ (3.6%), which passes the limit of 6% that was set beforehand, as do its trends. It had no case like this one, so this counts as unchecked."], "doubts": ["Some of these results are doubtful; see the notes after them."], "vertical_ionisation_energy_eV": {"ωB97M-V": 6.67, "PBE0-D3(BJ)": 6.64, "r²SCAN-D4": 7.04, "B2GP-PLYP-D3(BJ)": 7.58, "CCSD(T)": 7.07}, "Hartree–Fock_orbitals_[binding_eV,kinetic_eV,electrons]": [[7.6, 118.4, 2], [9.5, 81.8, 2, "moved to the ionisation energy"], [11.4, 152.8, 2], [11.4, 192.5, 2], [11.6, 216.6, 2], [12.1, 199.4, 2], [12.9, 63.6, 2], [15.4, 72.1, 2], [16.2, 33.4, 2], [20.7, 34.5, 2], [26.8, 39.5, 2], [84.2, 125.2, 6], [129.9, 66.0, 2], [304.2, 435.9, 4]], "BEB_cross_section_Å²": {"8 eV": 0.258, "10 eV": 0.783, "12 eV": 1.29, "15 eV": 2.26, "20 eV": 3.9, "30 eV": 6.37, "50 eV": 8.67, "70 eV": 9.41, "100 eV": 9.54, "200 eV": 8.32, "500 eV": 5.42, "1000 eV": 3.45}, "its_peak": {"eV": 90, "Å²": 9.56}, "BEB_rate_coefficient_for_Maxwellian_electrons_m³_per_s": {"kT = 2 eV": {"value": 8.5e-16, "with_the_methods'_highest_and_lowest_ionisation_energies": [5.8e-16, 8.6e-16]}, "kT = 3 eV": {"value": 4e-15, "with_the_methods'_highest_and_lowest_ionisation_energies": [3.1e-15, 4.1e-15]}, "kT = 5 eV": {"value": 1.8e-14, "with_the_methods'_highest_and_lowest_ionisation_energies": [1.5e-14, 1.8e-14]}, "kT = 10 eV": {"value": 7.1e-14, "with_the_methods'_highest_and_lowest_ionisation_energies": [6.5e-14, 7.2e-14]}}, "on_G₀W₀'s_levels": {"G₀W₀_levels_[binding_eV,kinetic_eV,electrons,make-up]": [[6.6, 185.1, 2, "81% Ni 3d"], [6.9, 223.4, 2, "97% Ni 3d"], [7.2, 218.3, 4, "94% Ni 3d"], [7.9, 157.0, 2, "70% Ni 3d, 27% C 2p"], [10.5, 42.2, 2, "84% C 2p"], [12.6, 30.9, 2, "50% C 2p, 46% H 1s"], [14.3, 41.1, 2, "66% C 2p, 24% H 1s"], [15.5, 27.7, 2, "65% C 2p, 28% H 1s"], [19.1, 36.0, 2, "36% C 2s, 36% H 1s"], [23.7, 40.3, 2, "63% C 2s, 22% H 1s"], [71.1, 124.8, 6, "100% Ni 3p", "DFT's"], [111.9, 65.7, 2, "99% Ni 3s", "DFT's"], [279.0, 435.5, 4, "99% C 1s", "DFT's"]], "BEB_cross_section_Å²": {"8 eV": 0.29, "10 eV": 0.975, "12 eV": 1.75, "15 eV": 3.05, "20 eV": 5.23, "30 eV": 8.28, "50 eV": 10.9, "70 eV": 11.6, "100 eV": 11.7, "200 eV": 10.1, "500 eV": 6.62, "1000 eV": 4.24}, "its_peak": {"eV": 86, "Å²": 11.7}, "BEB_rate_coefficient_for_Maxwellian_electrons_m³_per_s": {"kT = 2 eV": 1.1e-15, "kT = 3 eV": 5.3e-15, "kT = 5 eV": 2.3e-14, "kT = 10 eV": 9.3e-14}, "agreement": "Its first level, at 6.63 eV, is 1% below ωB97M-V's vertical ionisation energy without its spin–orbit shift. Its peak is 23% above that on Hartree–Fock's levels, and its rate at kT = 3 eV is 31% above theirs."}, "in_ωB97M-V": {"dipole_moment_D": 1.72, "mean_polarisability_Å³": 8.53}, "atoms_in_ωB97X-D3(BJ)_Å": "Ni 0.000 0.000 0.000; C -1.496 0.386 1.092; C -0.378 -0.039 1.853; H -2.325 -0.297 0.913; H -1.768 1.440 1.062; H -0.346 -1.048 2.261; H 0.211 0.689 2.411", "notes_on_the_results": {"doubts": ["ωB97M-V is 0.40 eV from CCSD(T) for the vertical ionisation energy, so the main value is unsure.", "CCSD(T) is unsure, since its triples move it by 0.61 eV for the vertical ionisation energy."]}, "run_times": ["ωB97X-D3(BJ) relaxations of a neutral species, with its vibrations, and its single points in four functionals and with spin–orbit coupling, and its ions at that structure, its Hartree–Fock orbitals and its dipole in small fields, in PySCF (7 atoms): 562 s on 4 vCPUs (AMD EPYC).", "a repeat of a neutral's Hartree–Fock orbitals, in PySCF (7 atoms): 8 s on 16 vCPUs (AMD EPYC).", "ωB97X-D3(BJ) single points of a neutral and its cation, with the neutral's Hartree–Fock orbitals and G0W0 levels, in PySCF (7 atoms): 40 s on 4 vCPUs (Intel Xeon)."]}